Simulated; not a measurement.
{"formula": "TiNiSn", "space_group": "F-43m", "property": "Mössbauer parameters", "of": {"nucleus": "119Sn"}, "method": {"name": "r²SCAN", "program": "dft", "known_error": "In our tests its isomer shifts missed 27 measured ones by 0.12 mm/s on average, and its splittings were typically a quarter off, and too large for tin(II)."}, "notes": ["The parameters are for atoms at rest.", "The isomer shift is against CaSnO₃ or SnO₂, from the density at the nucleus by a straight line that is fitted to measured shifts. How well it ranks similar crystals hasn't been tested.", "The values leave out spin–orbit coupling.", "The remaining notes are on the crystal's structure and ground state.", "In an intermetallic compound, boride, carbide or silicide of a transition metal, the gap in r²SCAN can be too wide as well as too narrow."], "caution": "The crystal's structure or ground state is in some doubt; see the notes after the results.", "values": {"sites": {"Sn": {"isomer_shift_mm_per_s": 1.5, "quadrupole_splitting_mm_per_s": 0}}}, "structure": {"cell": {"a": 5.905}, "sites": [["Ti", "4a", 0, 0, 0], ["Ni", "4c", 0.25, 0.25, 0.25], ["Sn", "4b", 0.5, 0.5, 0.5]], "relaxed_in": "r²SCAN", "starting_structure": "a calculated one from the Materials Project"}, "ground_state": {"method": "r²SCAN", "program": "dft", "energy_above_hull_meV_per_atom": 0, "magnetic_order": "none"}, "notes_on_the_results": {"notes": ["By Löwdin's projections, Sn's valence shell holds 1.43 s and 3.33 p electrons. These counts move charge from anions to cations, so they compare only between sites with like neighbours, and to about 0.03 electron. In a few test crystals an s electron was worth about +3.6 mm/s of shift, and a p electron −0.4.", "The remaining notes are on the crystal's structure and ground state.", "Learned potentials relaxed some other structures of this formula and put them higher, and DFT didn't calculate them, so one may still be lower."]}, "run_times": {"this_property": ["r²SCAN single point with electric field gradients (3 atoms, 9×9×9 k-mesh): 7 s on 4 vCPUs (Intel Xeon).", "r²SCAN single point (3 atoms, 9×9×9 k-mesh): 9 s on 4 vCPUs (Intel Xeon).", "Together these used 64 vCPU-seconds."]}}